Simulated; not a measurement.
{"formula": "CsAu", "space_group": "Pm-3m", "property": "relaxed structure and ground state", "method": {"name": "LAK", "program": "VASP 6.6.1", "in_general": "The crystal is relaxed with density functional theory in VASP, a plane-wave PAW code, using LAK, a meta-GGA functional, with spin. DFT starts from a learned potential's guess (PET-MAD or PET-OMat) where that lies near the starting structure, and from the starting structure too where the guess goes far. A few collinear magnetic orders are tried wherever a moment survives, and the relaxation keeps the starting symmetry unless such an order lowers it. All this is at 0 K, for perfectly ordered crystals, without zero-point energy, spin–orbit coupling, a Hubbard U or long-range dispersion forces. VASP gives the energies, forces and stresses, and our own optimiser moves the atoms and the cell, with the stress corrected for the finite cutoff."}, "values": {"volume_Å3_per_atom": 42.12, "density_g_per_cm3": 6.5, "formation_energy_eV_per_atom": -0.711, "band_gap_eV": 1.56, "least_direct_gap_eV": 2.22, "magnetic_order": "none"}, "structure": {"cell": {"a": 4.384}, "sites": [["Cs", "1a", 0, 0, 0], ["Au", "1b", 0.5, 0.5, 0.5]], "relaxed_in": "LAK", "starting_structure": "a measured one from the Crystallography Open Database", "before_relaxation": {"space_group": "Pm-3m", "cell": {"a": 4.258}, "sites": [["Cs", "1a", 0, 0, 0], ["Au", "1b", 0.5, 0.5, 0.5]]}}, "measured": ["Measured at 293 K: a = 4.258 Å (Zachwieja, Zeitschrift für anorganische und allgemeine Chemie 619, 1095, 1993; COD 1517937). The relaxed volume is 9.1% larger."], "notes_on_the_results": {"notes": ["Relaxed CsAu: space group Pm-3m, 2 atoms in the primitive cell, 42.12 Å³ per atom, 6.50 g/cm³", "Neighbours: Cs has 8 Au at 3.80 Å and 6 Cs at 4.38 Å. Au has 8 Cs at 3.80 Å [cube].", "Formation energy: −0.711 eV per atom, from bcc Cs (space group Im-3m) and fcc Au (space group Fm-3m).", "Magnetism: no moments survive from a start with parallel spins.", "Band gap (LAK): 1.56 eV, indirect, from R to X. The least direct gap is 2.22 eV, at R."]}, "run_times": {"this_calculation": ["VASP, LAK single point (2 atoms, 54 k-points, spin-polarised, light settings): 38 s on 4 vCPUs (AMD EPYC).", "The learned potential PET-OMat, finite-difference Hessian to precondition DFT's relaxation, 2 runs (2 atoms): 7 to 12 s each on 4 vCPUs (AMD EPYC).", "VASP, LAK relaxation, 2 runs (2 atoms): 68 s (256 k-points, 3 steps) and 72 s (54 k-points, 4 steps) on 4 vCPUs (AMD EPYC).", "VASP, LAK single point with band energies (2 atoms, 108 k-points, bands at 67 k-points): 64 s on 4 vCPUs (AMD EPYC).", "Together these used 17 vCPU-minutes."]}}